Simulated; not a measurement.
{"fragment": "CH2C(CH2)NH", "formula": "C3H5N", "face": "θ-CuAl₂(001)", "about": "Part of a network of reactions for the thermal atomic layer deposition of CuAl2 on itself. The slab was cut from the crystal at rev-vdW-DF2's lattice (a = 6.044, c = 4.870 Å), and is 7.1 Å thick, with its lowest 55% of atoms held and Al outermost. In rev-vdW-DF2 it had the lowest surface energy of 29 endings of 9 low-index faces that aren't polar, each in its smallest cell, at chemical potentials midway between those of the film's equilibria with its two neighbouring solids. In rev-vdW-DF2's tests of this slab with Cl, CO and an adatom, a finer k-mesh than the energies' moved an energy of adsorption by up to 0.07 eV (5.8%), a wider cell (where the site was the same) by 0.02 eV (1.8%), and more held layers by 0.10 eV (8.0%), where the percentages are of those energies' mean size. The film is taken to be this form of the crystal, though it may grow in another, or be amorphous.", "method": "Plane-wave PAW DFT. rev-vdW-DF2 made the structures and vibrations, from starts that learned potentials proposed, and r²SCAN+rVV10, optB88-vdW and RPBE are single points on those structures. optB88-vdW is close kin to rev-vdW-DF2, so their agreement shows little, and RPBE has no dispersion, so it binds large fragments too weakly. A star marks what is adsorbed. Each fragment is alone in its cell on a clean face, where a film that grows is crowded and rough. Energies are electronic, with no zero-point energy unless they say so. The slab is Al64Cu24, with its lowest 48 atoms held, in a cell of 1.46 nm² by 22.5 Å, with a dipole correction. Its k-mesh is 3×3 for structures and 3×3 for energies, which are extrapolated from a Gaussian smearing of 0.2 eV. Each energy had a search for lower electronic states. rev-vdW-DF2's also tested for a magnet, and the other methods have spin only where it found one. Free molecules and solids were relaxed in rev-vdW-DF2 too, in cells and meshes of their own, and each method has one cutoff for them and the slab. Atoms count as bonded within 1.22 times the sum of their covalent radii plus 0.1 Å, and hollows of different stacking aren't told apart. Wavenumbers are with the slab held still, so by the reduced mass the stretch of a bond to one of its atoms is too low, by up to about half where that atom is much the lighter.", "search": "The learned potential PET-MAD relaxed 112 starts, which were made by docking it at random sites. It then tried 64 changes to the lowest. Another learned potential relaxed 144 more starts. DFT relaxed 3 of the proposed structures.", "known_errors": ["Against 9 binding energies of H, O and small molecules on Ru, Rh and Ir, derived from measurements, the mean absolute error was 0.33 eV (29% of the mean size) in rev-vdW-DF2, 0.49 (43%) in r²SCAN+rVV10, 0.33 (29%) in optB88-vdW and 0.29 (25%) in RPBE. In rev-vdW-DF2, all of them were too strong. RPBE's error is mostly that of NH₃ and two alkanes, which it binds too weakly or not at all. In rev-vdW-DF2, 7 differences between them of over 0.2 eV (0.61 on average) were 25% off, and 100% had the right sign. So rev-vdW-DF2 missed our pass mark (0.2 eV and 25%, with differences under 50% off and 85% right in sign). Trends between faces are barely tested. No measured case had a halogen, a precursor or a large ligand, or was on Mo or a compound.", "A random 75 early fragments were searched again, about three times as hard and from another seed. In rev-vdW-DF2 that found a state over 0.1 eV lower (3% of a mean formation energy) in 6 of them, by at most 0.8 eV. The larger ones among them had had about 50 to 65 starts on PET-MAD, where later ones have 112."], "first_starts_that_became_something_else_on_PET-MAD": {"cyclo[C(CH2)CH2NH]*": 1}, "formation_energy_eV": {"reaction": "3 CH4(g) + NH3(g) → CH2C(CH2)NH* + 5 H2(g)", "rev-vdW-DF2": 1.65, "r²SCAN+rVV10": 1.79, "optB88-vdW": 1.48, "RPBE": 2.84, "range": "1.36 eV, 70% of their mean size (0.31 eV without RPBE)", "signs": "agree"}, "in_rev-vdW-DF2": {"bonded": "C to 1 Al (×2); N to 1 Al", "bonds_to_the_slab_Å": {"C1–Al(s)": [2.08], "C5–Al(s)": [2.09], "N8–Al(s)": [1.89]}, "own_bonds_Å": {"C1–H2": 1.1, "C1–H3": 1.1, "C1–C4": 1.45, "C4–C5": 1.44, "C5–H6": 1.1, "C5–H7": 1.1, "C4–N8": 1.35, "N8–H9": 1.03}, "bader_charge_e": -1.6, "bader_charges_e": {"C1": -0.55, "H2": 0.02, "H3": 0.02, "C4": 0.46, "C5": -0.53, "H6": 0.03, "H7": 0.02, "N8": -1.41, "H9": 0.34}, "work_function_eV": {"clean": 4.06, "with_it": 3.83}, "largest_move_of_a_slab_atom_Å": 0.85, "poses_and_their_eV_above_it_on_the_structures_mesh": [["C to 1 Al (×2); N to 1 Al", 0.0], ["C to 1 Al (×2); N to 1 Al", 0.15], ["C to 1 Al (×2); N to 2 Al", 0.53]], "structure_Å": "C1 0.00 0.00 2.36; H2 -0.75 0.74 2.67; H3 -0.07 -0.92 2.95; C4 1.34 0.54 2.22; C5 2.49 -0.33 2.22; H6 3.42 0.17 2.51; H7 2.33 -1.26 2.78; N8 1.50 1.83 1.86; H9 0.62 2.36 1.97; Al(s) -0.51 -0.45 0.40; Al(s) 2.93 -0.96 0.27; Al(s) 2.39 2.41 0.30"}, "notes_on_the_results": {"doubts": ["It moves an atom of the slab by 0.85 Å, so it doesn't simply lie on the face as that was cut."]}, "run_times": ["a search for a fragment's poses with the learned potential PET-MAD (97 atoms): 526 s on 16 vCPUs (Intel Xeon).", "relaxations with a learned potential, and not DFT (97 atoms): 14 s on one shared H100.", "rev-vdW-DF2 relaxation of a slab, 4 runs (88 to 97 atoms): 45 to 145 s each on 16 vCPUs (AMD EPYC).", "rev-vdW-DF2 single point on a slab, with a search for lower electronic states, 3 runs (88 to 97 atoms): 23 to 474 s each on 16 vCPUs (AMD EPYC).", "r²SCAN+rVV10 single point on a slab, with a search for lower electronic states, 2 runs (88 to 97 atoms): 96 to 126 s each on 16 vCPUs (AMD EPYC).", "optB88-vdW single point on a slab, with a search for lower electronic states, 2 runs (88 to 97 atoms): 29 to 74 s each on 16 vCPUs (AMD EPYC, Intel Xeon).", "RPBE single point on a slab, with a search for lower electronic states, 2 runs (88 to 97 atoms): 28 to 94 s each on 16 vCPUs (AMD EPYC, Intel Xeon).", "rev-vdW-DF2 force constants of an adsorbate by finite differences in the DFT code, 2 runs (97 atoms): 614 to 703 s each on 16 vCPUs (AMD EPYC)."]}